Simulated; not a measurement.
{"formula": "Ti2Nb", "space_group": "Pmmn", "property": "magnetic ground state among collinear orders", "method": {"name": "r²SCAN", "program": "dft", "known_error": "On metals with no moment on V to Ni or in an f shell in our tests, it told rightly whether a magnet has a net moment or is an antiferromagnet in 4 of 7, gave moments to 7 of 18 that have no magnetic order, and made weak magnets' moments several times too large. Its competing phases and elements may have used any of our builds. Put on one zero, their energies agreed within 0.13 meV per atom in nine of ten, but about one magnetic run in fifty ended in another state."}, "notes": ["The moments are spins alone, and a site's is that within a sphere whose radius is about 0.4 of its atom's shortest bond.", "A label such as Ti1 counts that element's sites, in the structure's order."], "caution": "Some of these results are doubtful; see the notes after them.", "values": {"magnetic_order": "antiferromagnetic", "kind_of_order_is_decided_in_this_method": false, "net_moment_μB_per_formula_unit": 0.0, "site_moments_μB": {"Ti1": [0.31, -0.31], "Ti2": [0.09, -0.09]}, "list_of_orders": [{"order": "the ground state's order (spins opposed in all of the Ti1–Ti1 pairs at 5.38 Å)", "energy_meV_per_magnetic_atom": -2.6}, {"order": "parallel spins", "energy_meV_per_magnetic_atom": 0}, {"order": "no moments", "energy_meV_per_magnetic_atom": 1.1}]}, "structure": {"origin_choice": 2, "cell": {"a": 4.691, "b": 8.348, "c": 5.384}, "sites": [["Ti", "2a", 0.25, 0.25, 0.1128], ["Ti", "2b", 0.25, 0.75, 0.6215], ["Ti", "4e", 0.25, 0.085, 0.5969], ["Nb", "4e", 0.25, 0.5813, 0.1309]], "relaxed_in": "r²SCAN", "starting_structure": "a calculated one from the Open Quantum Materials Database"}, "ground_state": {"method": "r²SCAN", "program": "dft", "energy_above_hull_meV_per_atom": 83}, "notes_on_the_results": {"notes": ["By their coarse meshes of k-points, the list's energies can be several meV off.", "Another structure of this formula, one from OQMD in space group P2_1/m, lies 22 meV per atom below the crystal.", "The magnetic order is undecided, since the lowest states are too close to rank with confidence. The values are for one of them. Spins are parallel out to 4.94 Å, and opposed in all of the Ti1–Ti1 pairs at 5.38 Å and in all at 6.35 Å. The spins form (001) layers 1.2 to 4.2 Å apart, two up and two down. DFT often gives a metal weak moments that the real one lacks, so this one's may not be real.", "This is the lowest state found from nine collinear starts. The list's distances and energies, per magnetic atom, are from rougher runs with fewer k-points, on the structure relaxed from parallel spins. With the full k-points, and relaxed only where that promised a gain, this state lies 1.5 meV per magnetic atom below parallel spins. Relaxing this order promised next to no gain, so its structure is the one to which the parallel start relaxed. The atoms that count as magnetic here are 1/4 of the Ti."]}}